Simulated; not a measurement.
{"formula": "HfZrPd2Cu2In2", "space_group": "P-4m2", "property": "orbital make-up of the electronic states", "method": {"name": "r²SCAN, with Löwdin's projections of the states", "program": "our DFT code", "known_error": "In our tests on 61 crystals, our DFT code and VASP agreed within 0.05 eV on a centre and 1 point on a share nine times in ten, but another choice of orbitals often changes a share by 10 to 60% of itself, and typically moves a centre by 0.1 eV, or by 0.3 for an early metal's d and 0.7 for a metal's p."}, "notes": ["Our DFT code projects the states on free atoms' orbitals, made orthogonal by Löwdin's method, and our own script averages over energy, so counts and shares are approximate.", "A shell's centre is the mean energy of the middle 80% of its filled states, over all its element's atoms, and its marks are the means around their 10% and 90% points. Its count includes its share of the bonds, so a formally empty shell has one too.", "Energies are from the Fermi level, and states are counted down to −12 eV, or −17 for Hf 5d, Zr 4d, In 5s and In 5p. A shell may have gaps between its marks, so its centre is a mean and needn't be a level. Weight in a distant band can pull a mark far out, and the centre too.", "Densities of states are of both spins, and are converged to about 5%, except beside narrow peaks and in dips. Those at the Fermi level are averaged over about 0.1 eV, so beside a steep edge they take in its tail.", "The rest of the states lies in shells that aren't named, such as most elements' outer s, or in no orbital, as between the atoms. Most metals' empty p shells aren't projected on, so their neighbours' counts and shares take in part of that weight.", "These states are calculated without spin–orbit coupling, which would split Hf 5d and In 5p."], "structure": {"cell": {"a": 4.567, "c": 6.508}, "sites": [["Hf", "1a", 0, 0, 0], ["Zr", "1c", 0.5, 0.5, 0.5], ["Pd", "2g", 0, 0.5, 0.2456], ["Cu", "2g", 0, 0.5, 0.7547], ["In", "1b", 0.5, 0.5, 0], ["In", "1d", 0, 0, 0.5]], "relaxed_in": "r²SCAN", "starting_structure": "a calculated one from the Open Quantum Materials Database"}, "values": {"filled_shells": {"Hf 5d": {"electrons_per_atom": 3.1, "centre_eV": -2.58, "lower_mark_eV": -5.8, "upper_mark_eV": -0.3}, "Zr 4d": {"electrons_per_atom": 3.1, "centre_eV": -2.33, "lower_mark_eV": -5.4, "upper_mark_eV": -0.3}, "Pd 4d": {"electrons_per_atom": 9.2, "centre_eV": -3.63, "lower_mark_eV": -4.8, "upper_mark_eV": -2.1}, "Cu 3d": {"electrons_per_atom": 9.7, "centre_eV": -3.26, "lower_mark_eV": -4.1, "upper_mark_eV": -2.4}, "In 5s": {"electrons_per_atom": 1.1, "centre_eV": -6.52, "lower_mark_eV": -8.3, "upper_mark_eV": -2.2}, "In 5p": {"electrons_per_atom": 2.6, "centre_eV": -3.05, "lower_mark_eV": -5.8, "upper_mark_eV": -0.6}}, "states_at_the_fermi_level_per_eV_per_atom": 0.36, "mean_states_per_eV_per_atom_in_ranges_from_the_fermi_level": {"−1.5 to 0 eV": 0.57, "−0.3 to 0 eV": 0.52, "0 to 0.3 eV": 0.27, "0 to 1.5 eV": 0.3}, "shares_at_the_fermi_level_percent": {"Zr 4d": 29, "Hf 5d": 26, "In 5p": 17, "Pd 4d": 11, "Cu 3d": 9, "In 5s": 1, "the rest": 9}, "states_at_the_fermi_level_per_eV_per_atom_of_its_element": {"Hf 5d": 0.74, "Zr 4d": 0.83, "Pd 4d": 0.15, "Cu 3d": 0.13, "In 5s": 0.014, "In 5p": 0.24}}, "ground_state": {"method": "r²SCAN", "program": "our DFT code", "energy_above_hull_meV_per_atom": 3, "magnetic_order": "none"}, "notes_on_the_results": {"notes": ["Within 1.5 eV of the Fermi level the density of states, per eV and atom and averaged over about 0.1 eV, is highest (0.64) at the lower end of that range. Within 1.5 eV of the Fermi level it is lowest (0.18) at +0.40 eV."]}, "run_times": {"this_property": ["Our DFT code, r²SCAN single point with density of states (8 atoms, 384 k-points, 2,250-point k-mesh for the density of states): 31 s on 16 vCPUs (AMD EPYC)."]}}